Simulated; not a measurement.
{"material": "amorphous Ta₈₃La₁₇ oxide", "family": "optical oxide films and glasses", "design": {"base": "Ta", "second": "La", "second_percent": 17, "third": null, "third_percent": 0, "fourth": null, "fourth_percent": 0}, "nominal_atomic_percent": {"La": 5.11, "O": 69.97, "Ta": 24.92}, "method": "One cell of this glass, which learned potentials quenched from the melt and DFT then relaxed. One cell's values scatter about the glass's. Springs kept the hot anions from pairing. So fast a quench leaves more disorder than a real glass has, and the composition may really crystallise or unmix. VASP then calculated the cells in r²SCAN+rVV10 at one k-point, without spin. A cell counts as relaxed if no force is over 0.15 eV/Å. A learned potential proposes how the ions follow a strain or a field, and directions in which it slides are pinned. That can leave one cell's modulus a fifth too high. The moduli are Voigt's averages, an upper bound. Neighbours are counted within 1.32 times the cation's usual distance to its three nearest anions, and their means are over the cations. The mean bond length averages each kind of bond's median. The formation energy is from the elements' crystals and molecules, whose runs had their own cutoff and k-meshes, with no correction. The electrons' responses are plain r²SCAN's. The spectrum is of independent electrons on a finer mesh, with the empty bands raised by HSE06's shift. Tauc's line is fitted where α is 30,000 to 200,000 per cm, and no gap is given where it ends well below the cells' lowest transitions. The index is at 633 nm, from ε∞ in a finite field, with that spectrum's dispersion.", "check_against_measurements": {"summary": "Against measurements on dense films and bulk glasses of oxides and oxynitrides, this method's mean error, and its root-mean-square error in a change, were: density 1% low and 5% (45 cases); Young's modulus 18% low and 21% (29 cases); index 1% high and 3% (34 cases); dielectric constant κ 3% low and 37% (76 cases); Tauc gap 13% low and 23% (31 cases, and 1 with no value). Over amorphous materials of all sorts, they were 1% high and 2% for 50 bond lengths, and 1% high and 13% for 53 coordination numbers. No formation energy or thermal conductivity was compared.", "properties": {"density": {"bar": "met", "least_change_taken_as_resolved": "12%"}, "Young's modulus": {"bar": "missed, with an error in a change of 21% (23% among films), against a bar of 11% and 64% for predicting no change", "least_change_taken_as_resolved": "26%"}, "refractive index": {"bar": "missed, with an error in a change of 4.1% among films, against a bar of 3.5% and 19% for predicting no change", "least_change_taken_as_resolved": "7%"}, "dielectric constant κ": {"bar": "missed, with an error in a change of 37% (45% among films), against a bar of 15% and 90% for predicting no change", "least_change_taken_as_resolved": "57%"}, "Tauc gap": {"bar": "missed, with an error in a change of 23%, against a bar of 9% and 39% for predicting no change", "least_change_taken_as_resolved": "26%"}, "mean bond length": {"bar": "missed, with an error in a change of 2.7% among films, against a bar of 2% and 22% for predicting no change", "least_change_taken_as_resolved": "4%"}, "mean coordination number": {"bar": "missed, with an error in a change of 13% (15% among films), against a bar of 10% and 69% for predicting no change", "least_change_taken_as_resolved": "17%"}}}, "atoms_in_the_cell": {"La": 5, "O": 70, "Ta": 25}, "density_g_per_cm3": 7.094, "youngs_modulus_gpa": 61.865, "mean_coordination": 5.667, "mean_bond_length_angstrom": 2.062, "formation_energy_ev_per_atom": -3.122, "static_dielectric_constant": 16.246, "refractive_index": 2.02, "tauc_gap_ev": 4.891, "bulk_modulus_gpa": 37.321, "shear_modulus_gpa": 25.277, "electronic_dielectric_constant": 3.931, "hse06_gap_between_levels_at_gamma_ev": 4.929, "failures": [], "structure_from_the_learned_potential": {"cubic_cell_side_angstrom": 11.507, "positions_angstrom": {"La": [[3.696, 3.293, 10.979], [5.237, 10.414, 7.752], [11.312, 8.837, 9.356], [10.911, 10.922, 5.836], [3.241, 0.191, 2.473]], "O": [[7.007, 0.222, 8.96], [1.051, 8.591, 5.723], [0.421, 6.49, 3.9], [10.324, 2.035, 0.366], [6.414, 10.521, 5.306], [4.463, 6.841, 6.194], [0.236, 10.182, 11.335], [7.764, 2.503, 0.976], [2.078, 4.102, 9.57], [10.276, 3.658, 9.637], [8.78, 7.847, 5.453], [5.487, 3.633, 2.735], [0.215, 1.663, 6.393], [9.293, 2.782, 6.939], [0.909, 1.821, 8.907], [2.004, 6.33, 7.372], [7.423, 7.038, 10.944], [4.847, 1.542, 0.933], [1.458, 1.298, 1.178], [8.927, 0.471, 5.029], [2.851, 3.773, 1.909], [5.699, 4.561, 10.753], [6.432, 0.801, 3.227], [8.852, 8.631, 1.142], [9.729, 4.621, 4.577], [2.586, 2.672, 6.955], [6.008, 7.741, 3.913], [3.49, 1.977, 4.036], [5.025, 9.788, 10.033], [7.761, 2.675, 9.784], [3.12, 10.123, 0.621], [8.266, 9.642, 3.55], [0.721, 1.221, 3.761], [0.674, 10.674, 7.906], [1.971, 3.913, 4.582], [6.71, 6.203, 8.226], [9.165, 10.354, 7.238], [6.715, 3.726, 7.305], [2.34, 0.324, 5.866], [8.851, 4.914, 0.102], [10.554, 7.162, 10.913], [0.381, 4.172, 7.39], [4.218, 4.805, 8.007], [9.468, 7.827, 8.306], [1.59, 9.994, 2.786], [6.767, 8.432, 6.818], [9.397, 9.962, 10.078], [0.535, 5.358, 1.516], [2.063, 8.29, 10.784], [4.544, 7.172, 9.893], [9.941, 1.079, 8.842], [4.935, 2.3, 9.181], [9.175, 5.397, 7.163], [10.27, 11.395, 2.142], [11.363, 8.423, 1.938], [7.446, 2.797, 4.822], [3.419, 0.126, 8.582], [4.696, 4.238, 5.303], [3.323, 9.038, 7.478], [4.433, 9.775, 3.063], [2.954, 8.024, 4.397], [3.112, 5.605, 11.501], [4.829, 7.94, 1.07], [7.136, 5.645, 5.683], [3.77, 5.841, 3.084], [6.281, 1.145, 6.729], [9.505, 6.186, 2.222], [2.294, 7.637, 2.045], [10.81, 9.314, 4.099], [10.969, 3.299, 2.631]], "Ta": [[11.345, 1.551, 1.929], [2.261, 4.402, 7.83], [6.073, 6.164, 10.006], [6.525, 2.177, 8.415], [3.732, 3.907, 3.695], [10.88, 2.739, 8.102], [1.731, 2.05, 5.167], [2.742, 7.742, 6.392], [3.994, 8.695, 11.012], [8.324, 7.074, 7.162], [1.007, 8.337, 3.772], [8.443, 4.119, 5.88], [9.792, 9.616, 2.458], [1.363, 9.263, 0.859], [2.372, 5.654, 1.595], [1.88, 0.623, 7.792], [7.183, 8.81, 4.953], [6.244, 2.156, 1.946], [8.821, 11.146, 8.849], [10.798, 5.175, 3.065], [9.065, 3.182, 11.044], [4.373, 7.989, 2.955], [9.114, 6.87, 0.404], [7.193, 0.897, 5.032], [5.455, 5.292, 6.638]]}}, "structure_relaxed_by_dft": {"cubic_cell_side_angstrom": 11.406, "positions_angstrom": {"La": [[3.284, 2.908, 10.966], [5.232, 10.389, 7.632], [11.081, 8.785, 9.324], [10.891, 10.788, 5.705], [3.308, 0.13, 2.563]], "O": [[6.917, 0.388, 9.0], [0.967, 8.578, 5.607], [0.415, 6.378, 3.778], [10.426, 2.103, 0.373], [6.323, 10.468, 5.195], [4.371, 6.838, 6.056], [0.296, 10.203, 11.174], [7.733, 2.155, 0.635], [2.038, 4.09, 9.413], [10.328, 3.897, 9.513], [8.71, 7.95, 5.475], [5.535, 3.559, 2.65], [0.305, 1.601, 6.402], [9.281, 2.763, 6.95], [0.873, 1.752, 8.908], [2.013, 6.347, 7.335], [7.167, 6.475, 10.79], [4.745, 1.414, 0.901], [1.592, 1.302, 1.152], [8.871, 0.387, 4.987], [2.804, 3.683, 1.934], [5.271, 4.26, 10.916], [6.439, 0.824, 3.084], [8.65, 8.447, 1.049], [9.651, 4.603, 4.592], [2.67, 2.667, 6.949], [6.012, 7.552, 3.812], [3.589, 1.94, 4.083], [5.155, 9.579, 9.856], [7.545, 3.169, 9.58], [3.201, 10.046, 0.604], [8.118, 9.566, 3.392], [0.857, 1.11, 3.767], [0.723, 10.485, 7.856], [2.027, 3.852, 4.547], [6.611, 6.186, 8.115], [9.358, 10.585, 7.463], [6.651, 3.74, 7.107], [2.479, 0.3, 5.921], [8.925, 4.651, 0.285], [10.255, 6.989, 10.713], [0.488, 4.162, 7.23], [4.363, 4.926, 8.113], [9.131, 7.982, 8.367], [1.584, 9.902, 2.731], [6.597, 8.406, 6.705], [9.259, 10.052, 10.254], [0.416, 5.187, 1.434], [2.082, 8.258, 10.625], [4.443, 6.961, 9.941], [9.637, 1.486, 9.314], [4.791, 2.361, 9.034], [9.106, 5.447, 7.144], [10.196, 11.295, 2.07], [11.266, 8.357, 1.772], [7.486, 2.786, 4.741], [3.382, 0.105, 8.717], [4.621, 4.233, 5.319], [3.322, 9.072, 7.328], [4.421, 9.616, 3.158], [2.85, 7.902, 4.302], [2.852, 5.438, 11.35], [4.847, 7.876, 1.066], [7.115, 5.687, 5.574], [3.771, 5.765, 3.017], [6.292, 1.164, 6.65], [9.322, 6.161, 2.241], [2.26, 7.546, 1.952], [10.625, 9.169, 3.938], [10.868, 3.16, 2.749]], "Ta": [[11.333, 1.504, 1.913], [2.376, 4.427, 7.72], [5.727, 5.667, 9.838], [6.417, 2.258, 8.339], [3.84, 3.849, 3.626], [10.882, 2.829, 8.068], [1.817, 2.04, 5.16], [2.659, 7.763, 6.295], [4.044, 8.611, 10.885], [8.17, 7.089, 7.154], [0.955, 8.231, 3.634], [8.382, 4.099, 5.896], [9.644, 9.501, 2.285], [1.411, 9.231, 0.782], [2.245, 5.544, 1.577], [1.894, 0.546, 7.792], [7.089, 8.751, 4.83], [6.24, 2.092, 1.723], [8.759, 11.276, 9.038], [10.62, 5.082, 3.003], [9.098, 3.07, 10.777], [4.352, 7.82, 2.913], [8.846, 6.648, 0.348], [7.155, 0.904, 4.927], [5.468, 5.393, 6.538]]}}, "run_times": ["melt and quench on the learned potential PET-MAD-S 1.6 (with VASP's single points, to correct its pressure), 6 runs (100 atoms): 5,688 to 10,580 s each on 4 vCPUs (AMD EPYC, Intel Xeon).", "r²SCAN+rVV10 relaxation in VASP, 6 runs (100 atoms): 851 to 6,715 s each on 16 vCPUs (AMD EPYC, Intel Xeon).", "r²SCAN response to a field in VASP, 4 runs (100 atoms): 1,628 to 3,696 s each on 16 vCPUs (Intel Xeon).", "r²SCAN+rVV10 force constants in VASP, 4 runs (100 atoms): 1,047 to 1,734 s each on 16 vCPUs (AMD EPYC).", "r²SCAN+rVV10 elastic constants in VASP, 6 runs (100 atoms): 1,188 to 1,906 s each on 16 vCPUs (AMD EPYC, Intel Xeon).", "HSE06 levels in VASP, 4 runs (100 atoms): 294 to 343 s each on 16 vCPUs (AMD EPYC, Intel Xeon).", "r²SCAN optical spectrum in VASP, 4 runs (100 atoms): 743 to 1,224 s each on 16 vCPUs (AMD EPYC, Intel Xeon).", "r²SCAN response to a field in VASP (again, by damped steps, as the Born charges had missed their sum rule) (100 atoms): 4,869 s on 16 vCPUs (AMD EPYC)."]}